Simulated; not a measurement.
{"formula": "RbMnPuCl6", "space_group": "P-31c", "property": "magnetic ground state among collinear orders", "method": {"name": "r²SCAN+U (U = 1.7 eV on Mn and 1 eV on Pu)", "program": "dft", "known_error": "On oxides and halides with a U in our tests, it told rightly whether a magnet has a net moment or is an antiferromagnet in 158 of 184, missed measured ordered moments by 0.3 μB on average, and gave an order to 10 of 11 that really have none."}, "notes": ["The moments are spins alone, and a site's is that within a sphere whose radius is about 0.4 of its atom's shortest bond.", "The values with spin–orbit coupling rest on a further run, with no atom moved and the spins started along c. All the others leave it out. A small change in an actinide's spin doesn't show that the coupling matters little.", "The moments on plutonium are the spins alone, without the orbital moment, which opposes the spin and is usually as large or larger. The real moments on plutonium, and their order, may be quite different, or they may vanish. With five 5f electrons plutonium's real moment is about 1 μB at most, and with six it is zero, so a larger spin here doesn't mean a larger real moment.", "In our tests on five chlorides and bromides, the gap in r²SCAN with a U was up to 1.5 eV too narrow.", "With spin–orbit coupling a gap in r²SCAN+U is usually too narrow, so it needn't be nearer the real one than the gap without."], "caution": "Some of these results are doubtful; see the notes after them.", "values": {"magnetic_order": "antiferromagnetic", "kind_of_order_is_decided_in_this_method": true, "net_moment_μB_per_formula_unit": 0.0, "site_moments_μB": {"Mn": [4.51, -4.51], "Pu": [4.71, -4.71], "Cl": [0.04, -0.04]}, "with_spin_orbit": {"sizes_of_spin_moments_μB": {"Mn": 4.51, "Pu": 4.56}}, "without_it_on_the_same_k_points": {"sizes_of_spin_moments_μB": {"Mn": 4.51, "Pu": 4.71}}, "list_of_orders": [{"order": "the ground state's order (spins opposed in all of the Mn–Pu pairs at 4.00 Å and none at 7.14 Å)", "energy_meV_per_magnetic_atom": -3.9}, {"order": "spins opposed in all of the Mn–Pu pairs at 4.00 Å and half at 7.14 Å", "energy_meV_per_magnetic_atom": -3.9}, {"order": "Mn opposed to Pu (spins opposed in all of the Mn–Pu pairs at 4.00 Å and all at 7.14 Å)", "energy_meV_per_magnetic_atom": -3.9}, {"order": "spins opposed in 2/3 of the Mn–Pu pairs at 4.00 Å and all at 7.14 Å", "energy_meV_per_magnetic_atom": -2.7}, {"order": "parallel spins", "energy_meV_per_magnetic_atom": 0}]}, "structure": {"cell": {"a": 6.913, "c": 14.297}, "sites": [["Rb", "2b", 0, 0, 0], ["Mn", "2c", "1/3", "2/3", 0.25], ["Pu", "2d", "2/3", "1/3", 0.25], ["Cl", "12i", 0.0195, 0.3796, 0.1459]], "relaxed_in": "r²SCAN+U (U = 1.7 eV on Mn and 1 eV on Pu)", "starting_structure": "a calculated one from the Alexandria database"}, "ground_state": {"method": "r²SCAN+U", "program": "dft", "energy_above_hull_meV_per_atom": 22}, "notes_on_the_results": {"notes": ["By their coarse meshes of k-points, the list's energies can be several meV off.", "Spins are opposed in all of the Mn–Pu pairs at 3.99 Å. The spins form alternating (100) layers, 2.0 to 4.0 Å apart.", "This is the lowest state found from 19 collinear starts. The list's distances and energies, per Mn or Pu atom, are from rougher runs with fewer k-points, on the structure relaxed from parallel spins. With the two compared states relaxed and with the full k-points, this state lies 4.1 meV per Mn or Pu atom below parallel spins. The list leaves out further states, from −2.7 up.", "An order of the f orbitals shifts atoms by up to 0.02 Å, which is averaged out in the structure that is given.", "The electrons with a U may settle in several states, and this is the lowest that a search found in this cell. The orbitals with a U have less symmetry than the starting structure, and the atoms were free to follow. A run that starts from free atoms' orbitals, with high parallel spins, ends instead in a metal. That lies 56 meV per atom above the lowest state that a search of the orbitals finds, with both on a starting guess that a learned potential had relaxed and DFT hadn't."]}}